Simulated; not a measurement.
{"conductor": "Cu (fcc)", "grain_boundary": "asymmetric 52.2° boundary (3 -4 0)/(2 -11 10) (Σ75)", "guest": "O", "series": ["One O atom in each repeat of the asymmetric 52.2° boundary (3 -4 0)/(2 -11 10) (Σ75) of Cu (fcc)"], "method_of_the_energies": "Plane-wave PAW DFT in our DFT code, at 0 K, without vibrations or spin–orbit coupling. The periodic cell has 251 atoms, and two boundaries about 15 Å apart, which an inversion makes alike. r²SCAN relaxed its atoms (to 0.015 eV/Å, on a coarser mesh, and without the program's test for saddles) and its third vector. The energies are single points on a mesh of 20 k-points in the whole zone, in a single layer along the normal, with a Gaussian smearing of 0.15 eV extrapolated to none, and with the search for lower electronic states on. Those in PBEsol and RPBE are on r²SCAN's structures, scaled evenly to each method's own bulk volume. The plane waves fade out smoothly around 540 eV in r²SCAN, 510 eV in PBEsol and 510 eV in RPBE. The segregation energy is the cost of moving the guest to the boundary from the perfect crystal, so a negative one favours the boundary. In the perfect crystal the guest has the lowest of 3 forms that r²SCAN relaxed, in holes that a learned potential proposed or in an atom's place. That cell is fixed, and has 144 sites and 78 k-points. Any of the host's atoms that are gained or lost count at the bulk's energy. The clean boundary has the same cutoffs and k-points.", "method_of_the_resistance": "Landauer transmission at zero bias between two semi-infinite perfect crystals, from plane-wave PAW DFT in our DFT code, in r²SCAN, PBEsol and LAK (the meta-GGA of Lebeda, Aschebrock and Kümmel), all on one structure. The junction's potential comes from a slab of 379 atoms, with about 15 Å or more of each crystal, k-points that span 38 Å or more, a Gaussian smearing of 0.1 eV and no search for lower electronic states. Each crystal's potential comes from a bulk run of its own. The plane waves fade out smoothly around 540 eV in r²SCAN, 510 eV in PBEsol and 570 eV in LAK. The conductance per area, G, is averaged over the electrons' energies at 300 K, with the atoms at rest, and is summed over 62 inequivalent k-points in r²SCAN, on a fixed mesh of 12×10. With G₁ and G₂ the perfect crystals' ballistic conductances, the specific resistance is 1/G − (1/G₁ + 1/G₂)/2, a formula that takes the arriving electrons' directions to be randomised. 1 fΩ m² is 10⁻¹⁵ Ω m². The junction is one boundary of the periodic cell, cut midway to the next on each side, and not relaxed again. The program's second, refined self-consistent run was left out.", "structure_found_by": "The clean boundary is the lowest that r²SCAN relaxed after a search on learned potentials. The learned potential PET-MAD relaxed one O atom in each of 176 of the boundary's holes, which gave 96 unlike sites that lie within 4 Å of its plane and beside a disturbed atom. This series takes that potential's three lowest, and others spread evenly over its ranks. This one was number 1 from the lowest, and r²SCAN relaxed it, with no annealing. The guests repeat with the cell.", "tests": "For three lone O and C atoms at such boundaries in Ru and Cu, finer meshes at the boundary changed the segregation energy by at most 0.025 eV (2.5%). A finer sum over k-points, with 15 Å of each crystal in place of 11, changed the added resistance by at most 3% of itself. Thicker grains weren't tested with a guest. Without one, grains about 1.7 times as thick changed the resistance by 7% in MoSi2, by 4% in Cu and by under 2% in seven other conductors. On 15 ordered grain boundaries in 11 conductors, 25 Å of each crystal in the slab changed the resistance by at most 0.5%. As a second code, SIESTA with TBtrans repeated 21 of our smaller general boundaries and faults in PBEsol, on the same structures and by the same formula. Of those, 9 had guests, and all were drawn at random. Our DFT code's whole resistance differed from SIESTA's by a median 0.9%, and by at most 19%.", "lab_check": "We found no usable measurement of what a known amount of an impurity adds to a boundary's resistance. On elemental metals' clean boundaries this method missed its lab check, as in earlier studies, since real polycrystals resisted up to several times as much. These energies haven't been compared with measurements.", "geometry": {"chosen": "At random, from the boundaries with unlike planes on the two sides that fit a small periodic cell, are turned by over 15° and lie over 10° from a symmetric one, leaving out those near Σ3 to Σ11. It stands for a general boundary, but isn't a draw from a real film's.", "lower grain": {"plane": "(3 -4 0)", "along_x": "[4 3 1]"}, "upper grain": {"plane": "(2 -11 10)", "along_x": "[5 0 -1]"}, "disorientation_deg": 52.2, "that_smallest_equivalent_rotation's_axis_from_the_boundary's_normal_deg": 90, "sigma": 75, "largest_strain_of_either_grain_in_the_plane_percent": 0.0, "r²SCAN_lattice_constants_A": [3.576, 3.576, 3.576]}, "doubts": ["Some of these results are doubtful; see the notes after them."], "guests_per_nm2": 1.04, "segregation_energy_eV": {"r²SCAN": -1.21, "PBEsol": -1.24, "RPBE": -1.01}, "resistance": {"r²SCAN": {"specific_resistance_fOhm_m2": 0.28, "conductance_per_fOhm_m2": 0.8805, "perfect_crystal's_ballistic_conductance_per_fOhm_m2": 1.17, "percent_of_channels_reflected": 24.6, "percent_that_must_reflect_for_want_of_a_channel_at_the_same_wavevector_of_this_cell": 3.0, "change_in_the_resistance_on_every_other_k_point_percent": -0.3}, "PBEsol": {"specific_resistance_fOhm_m2": 0.277, "conductance_per_fOhm_m2": 0.8828, "perfect_crystal's_ballistic_conductance_per_fOhm_m2": 1.17, "percent_of_channels_reflected": 24.5, "percent_that_must_reflect_for_want_of_a_channel_at_the_same_wavevector_of_this_cell": 3.0, "change_in_the_resistance_on_every_other_k_point_percent": -0.3}, "LAK": {"specific_resistance_fOhm_m2": 0.286, "conductance_per_fOhm_m2": 0.8749, "perfect_crystal's_ballistic_conductance_per_fOhm_m2": 1.17, "percent_of_channels_reflected": 25.0, "percent_that_must_reflect_for_want_of_a_channel_at_the_same_wavevector_of_this_cell": 3.0, "change_in_the_resistance_on_every_other_k_point_percent": -0.7}}, "its_range_across_methods_as_percent_of_their_mean": 2.9, "resistivity_that_one_such_boundary_across_a_line_every_10_nm_would_add_uOhm_cm": {"r²SCAN": 2.8, "PBEsol": 2.77, "LAK": 2.86}, "the_clean_boundary": {"r²SCAN_energy_J_m2": 0.93, "specific_resistance_fOhm_m2": {"r²SCAN": 0.196, "PBEsol": 0.195, "LAK": 0.202}}, "added_resistance": {"fOhm_m2": {"r²SCAN": 0.084, "PBEsol": 0.082, "LAK": 0.084}, "as_percent_of_the_clean": {"r²SCAN": 42.8, "PBEsol": 42.1, "LAK": 41.5}, "agreement": "Every method has the resistance rise.", "fOhm_m2_on_every_other_k_point": {"r²SCAN": 0.08, "PBEsol": 0.079, "LAK": 0.08}}, "the_boundary": {"about": "In r²SCAN, against the perfect crystal with as many atoms. An atom is disturbed if its dozen or so nearest neighbours lie, as a root mean square, over 0.25 Å from their places on either side. Those counts, the distances and the holes are of the host's atoms alone. A guest's neighbours reach to 1.25 times its shortest bond to another element, allowing for the atoms' sizes.", "guests": [{"height_over_the_boundary's_plane_A": 0.0, "neighbours_A": [["Cu", 1.98], ["Cu", 2.0], ["Cu", 2.01], ["Cu", 2.03], ["Cu", 2.21]], "Voronoi_volume_A3": 9.8, "Bader_charge_e": -1.1}], "the_guest_in_the_bulk": {"sort": "an added atom", "neighbours_A": [["Cu", 1.96], ["Cu", 1.96], ["Cu", 1.97], ["Cu", 1.97], ["Cu", 1.97], ["Cu", 1.97]], "Voronoi_volume_A3": 7.6, "Bader_charge_e": -1.17}, "farthest_that_a_host_atom_moved_A": 0.77, "with_the_guests": {"repeat's_area_A2": 95.9, "excess_volume_A3_per_A2": 0.27, "disturbed_atoms_per_nm2": 37.5, "thickness_of_their_layer_A": 5.5, "change_in_pairs_within_3.05_A_per_nm2": {"Cu–Cu": -12.5}, "shortest_distances_A": {"Cu–Cu": {"here": 2.3, "in_the_bulk": 2.53}}, "roomiest_hole's_distance_to_its_atoms_A": {"here": 2.0, "in_the_bulk": 1.79}}, "clean": {"repeat's_area_A2": 95.9, "excess_volume_A3_per_A2": 0.21, "disturbed_atoms_per_nm2": 38.6, "thickness_of_their_layer_A": 5.9, "change_in_pairs_within_3.05_A_per_nm2": {"Cu–Cu": -10.4}, "shortest_distances_A": {"Cu–Cu": {"here": 2.29, "in_the_bulk": 2.53}}, "roomiest_hole's_distance_to_its_atoms_A": {"here": 2.0, "in_the_bulk": 1.79}}}, "structure": {"repeat_in_the_plane_A": [[9.1162, 0.0, 0.0], [2.1037, 10.5187, 0.0]], "lower_crystal": {"fills_the_heights_below_A": -0.179, "vectors_A": [[0.7012, 3.5062, 0.0], [-8.415, 3.5062, 0.0], [-2.4544, 0.4909, 0.3576]], "atoms_A": [["Cu", 0.0, 0.0, 0.0]]}, "atoms_between_A": [["Cu", 0.696, 3.503, -0.011], ["Cu", 0.0, 0.0, 0.0], ["Cu", 1.408, 7.016, 0.011], ["Cu", 8.065, 7.502, 0.36], ["Cu", 6.657, 0.49, 0.363], ["Cu", 7.363, 4.001, 0.368], ["Cu", 4.202, 0.98, 0.708], ["Cu", 5.61, 7.993, 0.712], ["Cu", 4.91, 4.491, 0.717], ["Cu", 2.451, 4.985, 1.053], ["Cu", 1.75, 1.466, 1.065], ["Cu", 3.157, 8.485, 1.071], ["Cu", 8.402, 1.96, 1.425], ["Cu", 9.81, 8.974, 1.435], ["Cu", 9.122, 5.482, 1.441], ["Cu", 5.957, 2.46, 1.785], ["Cu", 6.666, 5.969, 1.794], ["Cu", 7.354, 9.456, 1.796], ["Cu", 4.206, 6.459, 2.128], ["Cu", 3.505, 2.951, 2.143], ["Cu", 4.9, 9.945, 2.151], ["Cu", 1.044, 3.441, 2.46], ["Cu", 2.439, 10.436, 2.488], ["Cu", 1.755, 6.958, 2.515], ["Cu", 7.722, 3.952, 2.865], ["Cu", 6.988, 0.402, 2.871], ["Cu", 8.415, 7.437, 2.874], ["Cu", 4.54, 0.899, 3.193], ["Cu", 5.95, 7.917, 3.223], ["Cu", 5.269, 4.444, 3.226], ["Cu", 2.798, 4.93, 3.529], ["Cu", 2.1, 1.386, 3.557], ["Cu", 3.495, 8.407, 3.59], ["Cu", 8.732, 1.882, 3.893], ["Cu", 10.148, 8.897, 3.948], ["Cu", 9.482, 5.44, 3.957], ["Cu", 6.306, 2.406, 4.246], ["Cu", 7.681, 9.352, 4.318], ["Cu", 7.029, 5.93, 4.322], ["Cu", 4.538, 6.398, 4.633], ["Cu", 3.877, 2.895, 4.642], ["Cu", 5.228, 9.844, 4.681], ["Cu", 1.366, 3.361, 4.881], ["Cu", 2.777, 10.366, 4.961], ["Cu", 2.099, 6.9, 5.074], ["Cu", 8.085, 3.915, 5.358], ["Cu", 7.307, 0.306, 5.392], ["Cu", 8.771, 7.379, 5.433], ["Cu", 4.869, 0.828, 5.616], ["Cu", 5.661, 4.425, 5.753], ["Cu", 6.241, 7.821, 5.79], ["Cu", 3.08, 4.813, 5.959], ["Cu", 2.495, 1.329, 6.025], ["Cu", 3.815, 8.342, 6.183], ["Cu", 9.039, 1.787, 6.339], ["Cu", 10.492, 8.881, 6.468], ["Cu", 9.812, 5.401, 6.544], ["Cu", 6.634, 2.329, 6.649], ["Cu", 7.957, 9.263, 6.829], ["Cu", 7.405, 5.92, 6.916], ["Cu", 4.657, 6.222, 7.111], ["Cu", 4.304, 2.999, 7.221], ["Cu", 1.595, 3.197, 7.233], ["Cu", 5.523, 9.791, 7.298], ["Cu", 3.141, 10.379, 7.364], ["Cu", 2.346, 6.958, 7.709], ["Cu", 8.284, 3.706, 7.825], ["Cu", 5.214, 0.769, 7.933], ["Cu", 7.809, 0.5, 8.026], ["Cu", 9.053, 7.443, 8.097], ["Cu", 6.145, 7.622, 8.318], ["Cu", 2.891, 4.71, 8.378], ["Cu", 2.904, 1.488, 8.523], ["Cu", 6.033, 4.794, 8.545], ["O", 9.101, 9.324, 8.72], ["Cu", 3.83, 8.586, 9.0], ["Cu", 6.482, 2.46, 9.032], ["Cu", 9.7, 5.318, 9.036], ["Cu", 0.912, 2.889, 9.456], ["Cu", 4.218, 6.211, 9.566], ["Cu", 1.08, 0.424, 9.604], ["Cu", 7.362, 9.205, 9.716], ["Cu", 4.351, 3.468, 9.812], ["Cu", 7.587, 6.439, 9.884], ["Cu", 10.53, 9.449, 10.15], ["Cu", 4.75, 1.095, 10.159], ["Cu", 1.944, 7.011, 10.256], ["Cu", 7.908, 4.017, 10.264], ["Cu", 8.217, 1.526, 10.435], ["Cu", 5.142, 10.062, 10.735], ["Cu", 2.314, 4.557, 10.743], ["Cu", 5.609, 7.671, 10.83], ["Cu", 2.618, 2.032, 10.965], ["Cu", 5.805, 5.078, 11.107], ["Cu", 8.931, 8.025, 11.349], ["Cu", 6.529, 0.096, 11.433], ["Cu", 6.159, 2.619, 11.447], ["Cu", 9.323, 5.587, 11.552], ["Cu", 3.328, 8.616, 11.628], ["Cu", 9.643, 3.102, 11.877], ["Cu", 0.862, 0.583, 11.948], ["Cu", 3.731, 6.148, 11.998], ["Cu", 6.886, 9.163, 12.31], ["Cu", 4.036, 3.63, 12.311], ["Cu", 7.213, 6.622, 12.457], ["Cu", 4.389, 1.132, 12.498], ["Cu", 7.558, 4.157, 12.765], ["Cu", 10.37, 9.602, 12.781], ["Cu", 1.623, 7.142, 12.865], ["Cu", 7.906, 1.634, 12.924], ["Cu", 1.945, 4.662, 13.208], ["Cu", 4.747, 10.15, 13.306], ["Cu", 5.109, 7.681, 13.34], ["Cu", 2.278, 2.157, 13.423], ["Cu", 5.451, 5.176, 13.629], ["Cu", 8.621, 8.176, 13.849], ["Cu", 6.168, 0.167, 13.889], ["Cu", 5.798, 2.686, 13.894], ["Cu", 8.971, 5.691, 14.084], ["Cu", 3.018, 8.694, 14.286], ["Cu", 9.302, 3.196, 14.356], ["Cu", 0.543, 0.684, 14.4], ["Cu", 3.358, 6.207, 14.509], ["Cu", 6.504, 9.216, 14.81], ["Cu", 3.684, 3.71, 14.813], ["Cu", 4.034, 1.215, 14.925], ["Cu", 6.86, 6.716, 14.959]], "upper_crystal": {"fills_the_heights_above_A": 15.11, "vectors_A": [[9.1162, 0.0, 0.0], [2.1037, 10.5187, 0.0], [0.3506, -2.5011, 0.1192]], "atoms_A": [["Cu", 6.858, 6.722, 15.05]]}}, "notes_on_the_results": {"doubts": ["Atoms in the middle between the two boundaries lie up to 0.2 Å from the crystal's sites, so the junction is strained where it meets the perfect crystals, and a longer cell may give other values.", "In LAK: a crystal's potential in the slab strays from its bulk's by over 0.15 eV somewhere, so the slab may be too short."]}, "run_times": ["relaxations of the guest in the boundary's holes, on the learned potential PET-MAD (251 atoms): 1,063 s on 32 vCPUs (AMD EPYC).", "r²SCAN relaxation of the boundary with its guest, in our DFT code (251 atoms): 15 s on one H200.", "r²SCAN single points of the grains' perfect crystals, in our DFT code, 2 runs (1 atoms): 8 to 14 s each on one H200.", "r²SCAN relaxation of the clean boundary, in our DFT code (249 atoms): 11 s on one H200.", "relaxations of the guest in the perfect crystal's holes, on the learned potential PET-MAD (145 atoms): 118 s on 16 vCPUs (AMD EPYC).", "r²SCAN relaxation of the guest in the perfect crystal, in our DFT code, 3 runs (144 to 145 atoms): 145 to 305 s each on 16 vCPUs (AMD EPYC).", "r²SCAN single point of the perfect supercell, in our DFT code (144 atoms): 45 s on 16 vCPUs (AMD EPYC).", "r²SCAN single point of the guest in the perfect crystal, in our DFT code (145 atoms): 108 s on one H200.", "r²SCAN single point of the perfect supercell, in our DFT code (144 atoms): 127 s on one H200.", "PBEsol relaxation of the bulk, in our DFT code (1 atoms): 6 s on 16 vCPUs (AMD EPYC).", "PBEsol single point of the guest in the perfect crystal, in our DFT code (145 atoms): 56 s on one H200.", "PBEsol single point of the perfect supercell, in our DFT code (144 atoms): 35 s on one H200.", "RPBE relaxation of the bulk, in our DFT code (1 atoms): 6 s on 16 vCPUs (AMD EPYC).", "RPBE single point of the guest in the perfect crystal, in our DFT code (145 atoms): 69 s on one H200.", "RPBE single point of the perfect supercell, in our DFT code (144 atoms): 41 s on one H200.", "r²SCAN single point of the bicrystal with its guests, in our DFT code (251 atoms): 92 s on one H200.", "PBEsol single point of the bicrystal with its guests, in our DFT code (251 atoms): 47 s on one H200.", "PBEsol single points of the grains' perfect crystals, in our DFT code (1 atoms): 14 s on one H200.", "RPBE single point of the bicrystal with its guests, in our DFT code (251 atoms): 45 s on one H200.", "RPBE single points of the grains' perfect crystals, in our DFT code (1 atoms): 12 s on one H200.", "r²SCAN single point of the bicrystal, in our DFT code (249 atoms): 128 s on one H200.", "PBEsol single point of the bicrystal, in our DFT code (249 atoms): 43 s on one H200.", "RPBE single point of the bicrystal, in our DFT code (249 atoms): 45 s on one H200.", "r²SCAN transmission in our DFT code, 2 runs (378 to 379 atoms): 236 to 240 s each on one H200.", "PBEsol transmission in our DFT code, 2 runs (378 to 379 atoms): 220 to 226 s each on one H200.", "LAK transmission in our DFT code, 2 runs (378 to 379 atoms): 264 to 282 s each on one H200.", "r²SCAN relaxation of the boundary with its guests taken out again, in our DFT code (249 atoms): 21 s on one H200."]}